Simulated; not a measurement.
{"formula": "PbZn4SiTeO10", "space_group": "Pnma", "property": "relaxed structure and formation energy", "method": {"name": "r²SCAN", "program": "dft", "known_error": "On oxides and halides in our tests, it missed measured formation enthalpies by 0.07 eV per atom and volumes by 1% on average. Its competing phases and elements may have used any of our builds. Put on one zero, their energies agreed within 0.13 meV per atom in nine of ten, but about one magnetic run in fifty ended in another state."}, "notes": ["A learned potential took the relaxation's first steps, and DFT finished it. No distortion of lower symmetry was looked for, except any that an order of spins or orbitals brings, so the crystal may be unstable against one.", "The values with spin–orbit coupling rest on a further run, with no atom moved. All the others leave it out. In our tests on four compounds of Pb, formation energies lay 0.12 eV per atom below measured enthalpies on average without the coupling, and 0.03 below with it.", "The hull is built from a list of measured and predicted phases of these elements, in the same method. Most of those were relaxed by a learned potential and then loosely by DFT, which in a few left the potential's cell as it was.", "Without spin–orbit coupling, which lowers free atoms of Tl, Pb, Bi and Po, the cohesive energy is too high.", "A label such as Zn1 counts that element's sites, in the structure's order.", "Our list of phases has no other structure of this formula, so none was compared.", "The gap in r²SCAN is typically 20 to 30% too narrow, by our tests."], "values": {"formation_energy_eV_per_atom": -1.768, "energy_above_hull_meV_per_atom": 0, "cohesive_energy_eV_per_atom": 4.36, "band_gap_eV": 3.19, "gap_is_direct": true, "least_direct_gap_eV": 3.19, "density_g_per_cm3": 6.17, "volume_Å3_per_atom": 12.41, "magnetic_order": "none", "formation_energy_with_spin_orbit_eV_per_atom": -1.744, "band_gap_with_spin_orbit_eV": 3.19, "least_direct_gap_with_spin_orbit_eV": 3.19, "dimensions_of_bonding": 3, "is_polar": false, "nearest_neighbours_Å": {"Si–O": 1.62, "Zn–O": 1.89, "Te–O": 1.92, "Pb–O": 2.3}, "neighbours": {"Pb": "6 O at 2.30 to 2.83 Å [1 more O at 3.06 Å]", "Zn1 and Zn2": "4 O at 1.89 to 2.03 Å [ZnO₄, with angles of 87 to 134°]", "Si": "4 O (1 at 1.62, 2 at 1.63 and 1 at 1.64 Å) [SiO₄ tetrahedron]", "Te": "6 O (2 at 1.92, 2 at 1.93 and 2 at 1.95 Å) [TeO₆ octahedron]", "O1": "1 Si at 1.62 Å and 2 Pb at 2.30 and 2.43 Å", "O2": "1 Si at 1.64 Å and 2 Zn at 2.02 Å", "O3 and O6": "2 Zn at 1.94 to 2.03 Å and 1 Te at 1.93 to 1.95 Å", "O4": "1 Zn at 1.89 Å, 1 Te at 1.92 Å (Zn–O–Te 120°) and 1 Pb at 2.57 Å", "O5": "1 Si at 1.63 Å, 2 Zn at 1.98 and 2.00 Å and 1 Pb at 2.83 Å"}, "shortest_distances_of_other_pairs_Å": {"Zn–Zn": 2.9, "Zn–Si": 3.13, "Pb–Si": 3.31, "Pb–Zn": 3.51}, "lowest_mixture_of_other_formulas": [{"formula": "Zn3TeO6", "space_group": "C2/c", "share_of_atoms": 0.588, "formation_energy_eV_per_atom": -1.472, "structure_is_by_analogy": true}, {"formula": "PbZnSiO4", "space_group": "Pna2_1", "share_of_atoms": 0.412, "formation_energy_eV_per_atom": -2.174, "structure_is_from": "the Materials Project"}], "energy_above_that_mixture_meV_per_atom": -7}, "structure": {"cell": {"a": 6.539, "b": 15.584, "c": 8.28}, "sites": [["Pb", "4c", 0.0566, 0.25, 0.0881], ["Zn", "8d", 0.0273, 0.5661, 0.6215], ["Zn", "8d", 0.2147, 0.6358, 0.271], ["Si", "4c", 0.0662, 0.25, 0.5108], ["Te", "4a", 0, 0, 0], ["O", "4c", 0.1948, 0.25, 0.3437], ["O", "4c", 0.22, 0.25, 0.668], ["O", "8d", 0.0247, 0.0858, 0.8296], ["O", "8d", 0.0255, 0.0896, 0.1581], ["O", "8d", 0.0834, 0.6664, 0.4813], ["O", "8d", 0.2075, 0.0148, 0.5058]], "relaxed_in": "r²SCAN", "before_relaxation": {"source": "a calculated one from the Materials Project", "space_group": "Pnma", "cell": {"a": 6.622, "b": 15.842, "c": 8.413}, "sites": [["Pb", "4c", 0.0559, 0.25, 0.09], ["Zn", "8d", 0.0294, 0.5662, 0.6221], ["Zn", "8d", 0.2144, 0.6361, 0.2712], ["Si", "4c", 0.0659, 0.25, 0.5107], ["Te", "4a", 0, 0, 0], ["O", "4c", 0.1944, 0.25, 0.3448], ["O", "4c", 0.2201, 0.25, 0.6666], ["O", "8d", 0.0247, 0.0858, 0.8297], ["O", "8d", 0.0265, 0.0896, 0.1578], ["O", "8d", 0.0842, 0.667, 0.4818], ["O", "8d", 0.207, 0.015, 0.5059]]}}, "notes_on_the_results": {"notes": ["Through its 6 O, Pb shares an edge with 1 Si, and corners with 2 Pb (Pb–O–Pb 127°), 6 Zn, 2 Si and 2 Te. Through its 4 O, Zn1 shares an edge with 1 Zn, and corners with 2 Pb, 1 Zn (Zn–O–Zn 114°), 1 Si and 3 Te. Through its 4 O, Zn2 shares corners with 1 Pb, 4 Zn (Zn–O–Zn 114 to 124°), 2 Si and 2 Te. Through its 4 O, Si shares an edge with 1 Pb, and corners with 2 Pb and 6 Zn. Through its 6 O, Te shares corners with 2 Pb and 10 Zn.", "The formation energy is relative to fcc Pb, hcp Zn, diamond Si, trigonal Te and O₂ molecules.", "The relaxed crystal is itself among the listed phases, one from the Materials Project, and the Materials Project or the COD lists a sample in its space group.", "No moments survive from a start with parallel spins.", "The band gap is direct, at Γ."]}, "run_times": {"relaxation_and_ground_state": ["The learned potential PET-MAD, first guess at the structure, which DFT may not use (68 atoms): 17 s on 4 vCPUs (AMD EPYC).", "r²SCAN single point, 2 runs (68 atoms): 11 s (12 k-points, spin-polarised) and 22 s (48 k-points) on 16 vCPUs (AMD EPYC).", "r²SCAN single point (68 atoms, 8 k-points): 37 s on 4 vCPUs (Intel Xeon).", "r²SCAN relaxation (68 atoms, 12 k-points, 6 steps): 20 s on 16 vCPUs (AMD EPYC).", "r²SCAN single point with band energies, 2 runs (68 atoms, 12 k-points): 13 s (bands at 4 k-points) and 25 s (bands at 22 k-points) on 16 vCPUs (AMD EPYC).", "r²SCAN+SOC single point with band energies (68 atoms, 8 k-points, bands at 10 k-points): 42 s on 16 vCPUs (AMD EPYC).", "Together these used 39 vCPU-minutes."]}}